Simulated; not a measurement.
{"formula": "Pd2Au5Ga", "space_group": "Pbam", "property": "orbital make-up of the electronic states", "method": {"name": "r²SCAN, with Löwdin's projections of the states", "program": "our DFT code", "known_error": "In our tests on 61 crystals, our DFT code and VASP agreed within 0.05 eV on a centre and 1 point on a share nine times in ten, but another choice of orbitals often changes a share by 10 to 60% of itself, and typically moves a centre by 0.1 eV, or by 0.3 for an early metal's d and 0.7 for a metal's p."}, "notes": ["Our DFT code projects the states on free atoms' orbitals, made orthogonal by Löwdin's method, and our own script averages over energy, so counts and shares are approximate.", "A shell's centre is the mean energy of the middle 80% of its filled states, over all its element's atoms, and its marks are the means around their 10% and 90% points. Its count includes its share of the bonds, so a formally empty shell has one too.", "Energies are from the Fermi level, and states are counted down to −12 eV, or −17 for Ga 4s and Ga 4p. A shell may have gaps between its marks, so its centre is a mean and needn't be a level. Weight in a distant band can pull a mark far out, and the centre too.", "Densities of states are of both spins, and are converged to about 5%, except beside narrow peaks and in dips. Those at the Fermi level are averaged over about 0.1 eV, so beside a steep edge they take in its tail.", "The rest of the states lies in shells that aren't named, such as most elements' outer s, or in no orbital, as between the atoms. Most metals' empty p shells aren't projected on, so their neighbours' counts and shares take in part of that weight.", "These states are calculated without spin–orbit coupling, which would split Au 5d."], "structure": {"cell": {"a": 5.698, "b": 11.316, "c": 4.119}, "sites": [["Pd", "4g", 0.187, 0.3982, 0], ["Au", "2b", 0, 0, 0.5], ["Au", "4g", 0.1881, 0.1385, 0], ["Au", "4h", 0.0504, 0.7411, 0.5], ["Ga", "2d", 0, 0.5, 0.5]], "relaxed_in": "r²SCAN", "starting_structure": "a calculated one from the Alexandria database"}, "values": {"filled_shells": {"Pd 4d": {"electrons_per_atom": 9.4, "centre_eV": -2.73, "lower_mark_eV": -5.2, "upper_mark_eV": -1.4}, "Au 5d": {"electrons_per_atom": 9.7, "centre_eV": -4.36, "lower_mark_eV": -6.3, "upper_mark_eV": -2.1}, "Ga 4s": {"electrons_per_atom": 1.3, "centre_eV": -6.82, "lower_mark_eV": -9.1, "upper_mark_eV": -1.1}, "Ga 4p": {"electrons_per_atom": 2.2, "centre_eV": -4.31, "lower_mark_eV": -7.1, "upper_mark_eV": -0.8}}, "states_at_the_fermi_level_per_eV_per_atom": 0.26, "mean_states_per_eV_per_atom_in_ranges_from_the_fermi_level": {"−1.5 to 0 eV": 0.44, "−0.3 to 0 eV": 0.28, "0 to 0.3 eV": 0.25, "0 to 1.5 eV": 0.28}, "shares_at_the_fermi_level_percent": {"Pd 4d": 23, "Au 5d": 17, "Ga 4p": 16, "Ga 4s": 6, "the rest": 39}, "states_at_the_fermi_level_per_eV_per_atom_of_its_element": {"Pd 4d": 0.24, "Au 5d": 0.072, "Ga 4s": 0.12, "Ga 4p": 0.32}}, "ground_state": {"method": "r²SCAN", "program": "our DFT code", "energy_above_hull_meV_per_atom": 36, "magnetic_order": "none"}, "notes_on_the_results": {"notes": ["Within 1.5 eV of the Fermi level the density of states, per eV and atom and averaged over about 0.1 eV, is highest (1.44) at the lower end of that range. Within 1.5 eV of the Fermi level it is lowest (0.23) at −0.40 eV."]}, "run_times": {"this_property": ["Our DFT code, r²SCAN single point with density of states (16 atoms, 216 k-points, 1,152-point k-mesh for the density of states): 2.5 min on 16 vCPUs (Intel Xeon)."]}}